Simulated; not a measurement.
{"formula": "Nb14WFe", "space_group": "P4/mmm", "property": "magnetocrystalline anisotropy and orbital moments", "method": {"name": "r²SCAN with spin–orbit coupling, in the projected form, by second variation, summed by tetrahedra", "program": "dft", "known_error": "On 20 ferromagnetic metals in our tests, given their measured structures and orders, it had the measured easy direction for 16 and the anisotropy constant within a factor of two for 10, but another order can reverse its sign. r²SCAN has no unique form for spins that can tilt. On 60 random magnets with small cells, in the DFT code but with smearing, older PAW data and coarser k-meshes, the spin–orbit part in its multicollinear form, which we trust less, differed from the projected form's by a median of 21%, and had the other sign for 6. In the projected form, second variation came within 10% of self-consistent runs for 56 of the 58 of those that had both."}, "notes": ["With so heavy an element, second variation can be a third off a self-consistent result.", "The anisotropy is for 0 K, and includes the dipolar energy. We haven't tested the orbital moments against measurements.", "An element's sites are numbered as they come in the structure.", "The remaining notes are on the crystal's structure and ground state.", "r²SCAN puts the magnetic metals Cr, Fe and Co too low in energy beside many of their compounds, so one that has been made can seem unstable, most of all where that element is among its competing phases.", "r²SCAN can give a metal moments that are too large, or that the real one lacks, and can choose the wrong order."], "structure": {"cell": {"a": 6.528, "c": 6.551}, "sites": [["Nb", "1a", 0, 0, 0], ["Nb", "1c", 0.5, 0.5, 0], ["Nb", "2e", 0, 0.5, 0.5], ["Nb", "2f", 0, 0.5, 0], ["Nb", "8r", 0.2505, 0.2505, 0.2551], ["W", "1b", 0, 0, 0.5], ["Fe", "1d", 0.5, 0.5, 0.5]], "relaxed_in": "r²SCAN", "starting_structure": "a calculated one from the Alexandria database"}, "values": {"anisotropy_constant_MJ_per_m3": 0.13, "anisotropy_energy_meV_per_magnetic_atom": 0.22, "easy_axis": "c", "direction_is_clear_of_the_k_point_error": true, "orbital_moments_μB": {"spins along c": {"Nb1": -0.012, "Nb2": -0.004, "Nb4": -0.003, "Nb5": -0.008, "W": -0.002, "Fe": 0.059}, "spins along a": {"Nb1": -0.012, "Nb2": -0.003, "Nb4": -0.003, "Nb5": -0.008, "W": -0.006, "Fe": 0.059}}}, "ground_state": {"method": "r²SCAN", "program": "dft", "energy_above_hull_meV_per_atom": 27, "magnetic_order": "ferromagnetic"}, "notes_on_the_results": {"notes": ["Spin–orbit coupling is added to the collinear state by second variation. In r²SCAN the spin moments within atomic spheres are Nb1 −0.16, Nb2 0.04, Nb3 0.04, Nb5 −0.11, Fe 2.37 μB.", "The easy axis is c. Spins at right angles to it, along a, cost 0.223 meV per magnetic atom more, so K = 0.128 MJ/m³, to within about 0.029 from the k-points and how they are summed.", "In meV per magnetic atom, the energy along a less that along c is made of +0.206 from spin–orbit coupling in second variation with smearing, +0.017 from removing the smearing and +0.000 from the dipolar fields between the atoms (without a sample's shape). Half the change in each element's spin–orbit energy is Nb +0.051, W +0.113, Fe +0.054. That splits what two elements cause together equally between them, and would add up to the first part if second order were exact.", "Orbital moments are means over a site's atoms, projected on orthogonalised (Löwdin) atomic orbitals, in second variation, and positive where parallel to the atom's spin.", "The dipolar part is summed over the spin density of the run without spin–orbit coupling. It leaves out each atom's field on itself, taking an atom to be all the points that lie nearest to it.", "In its projected form, r²SCAN sees the spin density only along the direction that is being tested, so a tilt of the spins away from that direction has no exchange field.", "The finest k-mesh has 1,024 points. The directions' energies are summed on it by tetrahedra, which have no smearing but converge more slowly with the k-mesh. The density, the spin and orbital moments and the elements' shares have a Gaussian smearing of 0.1 eV. The PAW data and the cutoff, of 561 eV, are the defaults of the DFT code."]}, "run_times": {"this_property": ["r²SCAN single point (16 atoms, 128 k-points, spin-polarised): 54 s on 4 vCPUs (Intel Xeon).", "NumPy and SciPy, dipolar sum over the spin density: 18 s on 4 vCPUs (Intel Xeon).", "r²SCAN single point with force-theorem magnetic anisotropy, continued from the converged state (16 atoms, 128 k-points, 1,024-point k-mesh for the non-self-consistent bands, spin-polarised): 7.1 min on 4 vCPUs (Intel Xeon).", "Together these used 33 vCPU-minutes."]}}